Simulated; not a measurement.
{"formula": "SiO2", "space_group": "Fd-3m", "property": "surface energy and band edges", "of": {"face": "(1 1 0)", "termination": "half a plane of O, with SiO at 1.31 Å beneath it as cut"}, "method": {"name": "r²SCAN on a slab, with HSE06 for the band edges that are marked so", "program": "dft", "known_error": "In our tests on ten faces, ionisation energies were on average 0.4 eV off in HSE06 and 0.8 in r²SCAN, and up to 1.1 and 1.7 too low (MgO), and seven faces' affinities 0.3 and 0.4 eV off on average, and up to 0.9 and 1.2; the surface energy is untested."}, "notes": ["The cut parts groups that share a corner in the crystal, and leaves the bridging O on only one of them. Such a face may bond again in a way that wasn't found, and lie much lower.", "The band edges are the crystal's own, and leave out the face's states in the gap.", "The cut leaves half of one plane on each side, and a face that ends in a whole plane can have very different values.", "The cut breaks 5.2 Si–O (1.60 Å) bonds per nm², for the two new faces together.", "The slab is bare and stoichiometric. A learned potential (PET-OMat) chose its cut and starting positions, from which r²SCAN relaxed it, with its middle held. A reconstruction may have been missed.", "The remaining notes are on the crystal's structure and ground state.", "The gap in r²SCAN is typically 20 to 30% too narrow, by our tests."], "caution": "Some of these results are doubtful; see the notes after them.", "structure": {"origin_choice": 2, "cell": {"a": 7.401}, "sites": [["Si", "8a", 0.125, 0.125, 0.125], ["O", "16c", 0, 0, 0]], "relaxed_in": "r²SCAN", "starting_structure": "a calculated one from the Materials Project", "slab": {"atoms": 42, "thickness_A": 18.3, "surface_cell": {"a": 5.23, "b": 7.4, "gamma": 90.0}}}, "values": {"surface_energy_J_per_m2": 2.02, "ionisation_energy_eV": 10.36, "electron_affinity_eV": 4.31, "ionisation_energy_hse06_eV": 11.29, "electron_affinity_hse06_eV": 4.13, "gap_at_face_eV": 2.65, "filled_surface_states_above_valence_top_eV": 2.8, "empty_surface_states_below_conduction_bottom_eV": 0.61, "tensile_surface_stress_averaged_over_directions_N_per_m": 0.9, "outer_atoms_move_out_from_slab_middle_A": {"O": -0.17}}, "measured": ["Measured on SiO2 (amorphous): electron affinity 0.9 eV (298 K).", "Measured on SiO2 (amorphous): ionisation energy 9.4 eV.", "Measured on SiO2 (phase not stated): mean surface energy 0.2577 J/m² (powder, filler surface in air, sum of dispersion and polar components, gravimetric wetting measurement).", "Measured on SiO2 (amorphous): mean surface energy 0.259 J/m² (296 K, surface in air, HF solution calorimetry).", "Measured on SiO2 (phase not stated): mean surface energy 0.287 J/m²."], "ground_state": {"method": "r²SCAN", "program": "dft", "energy_above_hull_meV_per_atom": 25, "magnetic_order": "none"}, "notes_on_the_results": {"notes": ["The face's states suggest that broken Si–O bonds are left dangling, and a face that rebonds can have a far lower energy and other band edges.", "The gap is wider than any in our tests, so the band edges may be off by more than in those.", "The remaining notes are on the crystal's structure and ground state.", "The crystal lies 25 meV per atom above another structure of this formula, a measured one (COD 9005017) in space group P3_221."]}, "run_times": {"this_property": ["The learned potential PET-OMat, first guess at the structure, which DFT may not use (6 atoms): 9 s on 4 vCPUs (Intel Xeon).", "The learned potential PET-OMat, screening and relaxations of candidate slabs, 3 runs (at most 128 atoms): from 2.1 min (1 face) to 10 min (7 faces) on 16 vCPUs (AMD EPYC), summing to 15 min.", "r²SCAN relaxation in a fixed cell, 6 runs (cell with vacuum): from 20 s (24 atoms, 16 k-points, 8 steps) to 59 s (36 atoms, 16 k-points, 14 steps) on 16 vCPUs (AMD EPYC), summing to 3.6 min.", "r²SCAN single point, 2 runs (12 k-points, cell with vacuum): 15 s (48 atoms) and 23 s (72 atoms) on 16 vCPUs (AMD EPYC).", "r²SCAN single point, 10 runs: from 6 s (6 atoms, 112 k-points) to 53 s (42 atoms, 12 k-points, cell with vacuum) on 4 vCPUs (AMD EPYC), summing to 4.4 min.", "r²SCAN single point with band energies, 3 runs (cell with vacuum): from 34 s (36 atoms, 16 k-points, bands at 28 k-points) to 42 s (42 atoms, 12 k-points, bands at 22 k-points) on 16 vCPUs (AMD EPYC), summing to 1.9 min.", "r²SCAN single point with band energies (6 atoms, 4×4×4 k-mesh, bands at 1 k-point): 4 s on 4 vCPUs (AMD EPYC).", "HSE06 single point (6 atoms, 4×4×4 k-mesh): 5 s on 16 vCPUs (AMD EPYC).", "HSE06 single point, 3 runs (cell with vacuum): from 1.8 min (24 atoms, 9 k-points) to 10 min (48 atoms, 6 k-points) on 16 vCPUs (AMD EPYC), summing to 15 min.", "Together these used 10 vCPU-hours.", "These runs were for 3 cuts of its faces together."]}}